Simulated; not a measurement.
{"formula": "Ti6MnGa2", "space_group": "P-62m", "property": "magnetic ground state among collinear orders", "method": {"name": "r²SCAN", "program": "dft", "known_error": "On metals of V to Ni other than oxides and halides in our tests, it told rightly whether a magnet has a net moment or is an antiferromagnet in 82 of 96, made strong magnets' net moments 14% too large on average, and gave moments to 13 of 22 that have no magnetic order. Its competing phases and elements may have used any of our builds. Put on one zero, their energies agreed within 0.13 meV per atom in nine of ten, but about one magnetic run in fifty ended in another state."}, "notes": ["The moments are spins alone, and a site's is that within a sphere whose radius is about 0.4 of its atom's shortest bond.", "A label such as Ti1 counts that element's sites, in the structure's order.", "Plain r²SCAN's moments in the antiferromagnetic metals that we tested were about right where the measured ones are large, but 1 to 2 μB too high where those are about 2 μB or less. Plain r²SCAN also gives moments, small or large, to many metals that have no magnetic order."], "caution": "Some of these results are doubtful; see the notes after them.", "structure": {"cell": {"a": 7.347, "c": 3.118}, "sites": [["Ti", "3f", 0.3821, 0, 0], ["Ti", "3g", 0.7389, 0, 0.5], ["Mn", "1a", 0, 0, 0], ["Ga", "2d", "1/3", "2/3", 0.5]], "relaxed_in": "r²SCAN", "starting_structure": "a calculated one from the Alexandria database"}, "values": {"magnetic_order": "antiferromagnetic", "kind_of_order_is_decided_in_this_method": true, "net_moment_μB_per_formula_unit": 0.0, "site_moments_μB": {"Ti1": [0.77, -0.77, 0.46, -0.46], "Mn": [2.14, -2.14]}, "list_of_orders": [{"order": "the ground state's order (spins opposed in all of the Mn–Ti1 pairs at 2.82 Å, all of the Ti1–Ti1 pairs at 3.09 Å, all of the Mn–Mn pairs at 3.09 Å, 2/3 of the Ti1–Ti1 pairs at 3.95 Å and 2/3 of the Mn–Mn pairs at 7.33 Å)", "energy_meV_per_magnetic_atom": -15.2}, {"order": "spins opposed in half of the Mn–Mn pairs at 3.09 Å and none at 7.33 Å (0.1 μB on Ti and 1.0 μB on Mn)", "energy_meV_per_magnetic_atom": -2.8}, {"order": "parallel spins on Mn (0.1 μB on Ti and 0.9 μB on Mn)", "energy_meV_per_magnetic_atom": 0}]}, "ground_state": {"method": "r²SCAN", "program": "dft", "energy_above_hull_meV_per_atom": 47}, "notes_on_the_results": {"notes": ["By their coarse meshes of k-points, the list's energies can be several meV off.", "Spins are opposed in all of the Mn–Mn pairs at 3.12 Å. The spins form alternating (101) layers, 2.8 Å apart.", "This is the lowest state found from 13 collinear starts. The list's distances and energies, per Mn, are from rougher runs with fewer k-points, on the structure relaxed from parallel spins. With the two compared states relaxed and with the full k-points, this state lies 49 meV per Mn below the state whose large Mn spins are parallel. The list leaves out further states, from +0.1 up.", "In its magnetic order, a distortion shifts atoms by up to 0.01 Å, which is averaged out in the structure that is given."]}}